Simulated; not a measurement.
{"formula": "Ta4Nb3Rh", "space_group": "P4/mmm", "property": "Bader charges", "method": {"name": "r²SCAN, with Bader's analysis of the density", "program": "our DFT code", "known_error": "In our tests on over 100 crystals, our DFT code's and VASP's mean charges of an element differed by 0.01 e in the median, and by about 0.3 e at most, in perchlorates, where our DFT code's match a calculation with all the electrons."}, "notes": ["Sites are numbered by element in the order of the structure's list, and are given only where an element's atoms differ by 0.05 e or more.", "A Bader charge is not an oxidation state: in a salt it's usually smaller, and in an alloy it also counts how the atoms share the space.", "Our own script averages the atoms' charges, and gives any maximum of the density on a bond between two like atoms of a non-metal or metalloid to those atoms.", "Electrons between the atoms, as in an electride, count as an atom's unless the density has a maximum there.", "The values leave out spin–orbit coupling."], "values": {"mean_charges_e": {"Ta": 0.23, "Nb": 0.13, "Rh": -1.32}, "charges_of_unlike_sites_e": {"Ta1": -0.07, "Ta2": 0.53}, "mean_basin_volumes_Å3": {"Ta": 17.5, "Nb": 16.8, "Rh": 19.3}}, "structure": {"cell": {"a": 3.27, "c": 13.046}, "sites": [["Ta", "2g", 0, 0, 0.13], ["Ta", "2g", 0, 0, 0.3807], ["Nb", "1c", 0.5, 0.5, 0], ["Nb", "2h", 0.5, 0.5, 0.2547], ["Rh", "1d", 0.5, 0.5, 0.5]], "relaxed_in": "r²SCAN", "starting_structure": "a calculated one from the Alexandria database"}, "ground_state": {"method": "r²SCAN", "program": "our DFT code", "energy_above_hull_meV_per_atom": 56, "magnetic_order": "none"}, "run_times": {"this_property": ["Our DFT code, r²SCAN single point with Bader charges (8 atoms, 676 k-points): 35 s on 4 vCPUs (AMD EPYC)."]}}